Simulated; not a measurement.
{"formula": "Nb4Mo3Mn", "space_group": "P4/mmm", "property": "Bader charges", "method": {"name": "r²SCAN, with Bader's analysis of the density", "program": "our DFT code", "known_error": "In our tests on over 100 crystals, our DFT code's and VASP's mean charges of an element differed by 0.01 e in the median, and by about 0.3 e at most, in perchlorates, where our DFT code's match a calculation with all the electrons."}, "notes": ["Sites are numbered by element in the order of the structure's list, and are given only where an element's atoms differ by 0.05 e or more.", "A Bader charge is not an oxidation state: in a salt it's usually smaller, and in an alloy it also counts how the atoms share the space.", "Our own script averages the atoms' charges, and gives any maximum of the density on a bond between two like atoms of a non-metal or metalloid to those atoms.", "Electrons between the atoms, as in an electride, count as an atom's unless the density has a maximum there.", "The remaining notes are on the crystal's structure and ground state.", "r²SCAN can give a metal moments that are too large, or that the real one lacks, and can choose the wrong order."], "values": {"mean_charges_e": {"Nb": 0.55, "Mo": -0.59, "Mn": -0.44}, "charges_of_unlike_sites_e": {"Nb1": 0.58, "Nb2": 0.52}, "mean_basin_volumes_Å3": {"Nb": 15.4, "Mo": 18.2, "Mn": 15.2}}, "structure": {"cell": {"a": 3.21, "c": 12.733}, "sites": [["Nb", "2g", 0, 0, 0.1265], ["Nb", "2g", 0, 0, 0.3767], ["Mo", "1c", 0.5, 0.5, 0], ["Mo", "2h", 0.5, 0.5, 0.254], ["Mn", "1d", 0.5, 0.5, 0.5]], "relaxed_in": "r²SCAN", "starting_structure": "a calculated one from the Alexandria database"}, "ground_state": {"method": "r²SCAN", "program": "our DFT code", "energy_above_hull_meV_per_atom": 37, "magnetic_order": "antiferromagnetic"}, "run_times": {"this_property": ["Our DFT code, r²SCAN single point with Bader charges (16 atoms, 324 k-points, spin-polarised): 43 s on 16 vCPUs (AMD EPYC)."]}}